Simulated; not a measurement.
{"material": "amorphous Si₅₉Al₂₈La₁₃ oxynitride with 26% N", "family": "silicate glasses and oxynitrides", "design": {"base": "Si", "second": "Al", "second_percent": 28, "third": "La", "third_percent": 13, "fourth": null, "fourth_percent": 0, "nitrogen": 26}, "nominal_atomic_percent": {"Al": 10.82, "La": 5.02, "N": 15.96, "O": 45.41, "Si": 22.79}, "method": "The learned potential PET-MAD-S 1.6 cooled 6 melts of about 100 atoms (starting temperature 3700 to 4000 K) at 81 to 88 K/ps, with its pressure corrected to DFT's, to 45% of their starting temperature, and then to 300 K in a few ps. r²SCAN+rVV10 then relaxed each glass's atoms and volume at 0 K. Springs kept the hot anions from pairing. So fast a quench leaves more disorder than a real glass has, and the composition may really crystallise or unmix. VASP then calculated the cells in r²SCAN+rVV10 at one k-point, without spin. A cell counts as relaxed if no force is over 0.15 eV/Å. A learned potential proposes how the ions follow a strain or a field, and directions in which it slides are pinned. That can leave one cell's modulus a fifth too high. The moduli are Voigt's averages, an upper bound. Neighbours are counted within 1.32 times the cation's usual distance to its three nearest anions, and their means are over the cations. The mean bond length averages each kind of bond's median. The formation energy is from the elements' crystals and molecules, whose runs had their own cutoff and k-meshes, with no correction. ε∞ and the Born charges are plain r²SCAN's. The spectrum is VASP's r²SCAN+U, with a U of 3 eV on La's 4f shell, in Dudarev's form. It is of independent electrons on a 2×2×2 mesh, with the empty bands raised by HSE06's shift from r²SCAN+U's levels. Tauc's line is fitted where α is 30,000 to 200,000 per cm, and no gap is given where it ends well below the cells' lowest transitions. The index is at 633 nm, from ε∞ in a finite field, with that spectrum's dispersion.", "check_against_measurements": {"summary": "Against measurements on dense films and bulk glasses of oxides and oxynitrides, this method's mean error, and its root-mean-square error in a change, were: density 1% low and 5% (45 cases); Young's modulus 18% low and 21% (29 cases); index 1% high and 3% (34 cases); dielectric constant κ 3% low and 37% (76 cases); Tauc gap 13% low and 23% (31 cases, and 1 with no value). Over amorphous materials of all sorts, they were 1% high and 2% for 50 bond lengths, and 1% high and 13% for 53 coordination numbers. No formation energy or thermal conductivity was compared. Those cases had no U on La, so the Tauc gap and the index with it haven't been compared with measurements.", "properties": {"density": {"bar": "met", "least_change_taken_as_resolved": "12%"}, "Young's modulus": {"bar": "missed, with an error in a change of 21% (23% among films), against a bar of 11% and 64% for predicting no change", "least_change_taken_as_resolved": "26%"}, "refractive index": {"bar": "missed, with an error in a change of 4.1% among films, against a bar of 3.5% and 19% for predicting no change", "least_change_taken_as_resolved": "7%"}, "dielectric constant κ": {"bar": "missed, with an error in a change of 37% (45% among films), against a bar of 15% and 90% for predicting no change", "least_change_taken_as_resolved": "57%"}, "Tauc gap": {"bar": "missed, with an error in a change of 23%, against a bar of 9% and 39% for predicting no change", "least_change_taken_as_resolved": "26%"}, "mean bond length": {"bar": "missed, with an error in a change of 2.7% among films, against a bar of 2% and 22% for predicting no change", "least_change_taken_as_resolved": "4%"}, "mean coordination number": {"bar": "missed, with an error in a change of 13% (15% among films), against a bar of 10% and 69% for predicting no change", "least_change_taken_as_resolved": "17%"}}}, "density_g_per_cm3": {"mean": 3.379, "standard_error": 0.024, "cells": 6}, "youngs_modulus_gpa": {"mean": 120.487, "standard_error": 3.954, "cells": 6}, "refractive_index": {"mean": 1.761, "standard_error": 0.01, "cells": 4}, "static_dielectric_constant": {"mean": 9.293, "standard_error": 0.549, "cells": 4}, "tauc_gap_ev": {"mean": 5.06, "standard_error": 0.064, "cells": 4}, "mean_coordination": {"mean": 4.472, "standard_error": 0.045, "cells": 6}, "mean_bond_length_angstrom": {"mean": 1.892, "standard_error": 0.011, "cells": 6}, "formation_energy_ev_per_atom": {"mean": -2.605, "standard_error": 0.005, "cells": 6}, "reuss_lower_bound_on_youngs_modulus_gpa": 111.741, "neighbours": {"Al": {"N": {"number": 1.394, "median_distance_angstrom": 1.862}, "O": {"number": 2.803, "median_distance_angstrom": 1.775}}, "La": {"N": {"number": 1.267, "median_distance_angstrom": 2.651}, "O": {"number": 5.967, "median_distance_angstrom": 2.554}}, "N": {"Al": {"number": 0.958, "median_distance_angstrom": 1.862}, "La": {"number": 0.396, "median_distance_angstrom": 2.651}, "Si": {"number": 1.969, "median_distance_angstrom": 1.719}}, "O": {"Al": {"number": 0.675, "median_distance_angstrom": 1.775}, "La": {"number": 0.653, "median_distance_angstrom": 2.554}, "Si": {"number": 1.31, "median_distance_angstrom": 1.641}}, "Si": {"N": {"number": 1.38, "median_distance_angstrom": 1.719}, "O": {"number": 2.62, "median_distance_angstrom": 1.641}}}, "spectrum": {"note": "Near and below the gap it includes the defect states that so fast a quench leaves.", "photon_energy_ev": [4.1, 4.6, 5.1, 5.6, 6.1, 6.6, 7.1, 7.6, 8.1], "epsilon_2": [0.0, 0.001, 0.038, 0.122, 0.296, 0.549, 0.876, 1.263, 1.785]}, "notes_on_the_results": {"remarks": ["HSE06's highest filled and lowest empty levels at Γ, which may be a defect's, lie 5.13, 4.68, 4.67, 4.70 eV apart in the cells. It puts the six levels on each side of the gap 1.03 eV further apart, on average, than r²SCAN+U does.", "Tauc's line is fitted to the cells' mean r²SCAN+U spectrum of independent electrons, raised by that much, where α is 30,000 to 200,000 cm⁻¹. α first reaches 10,000 cm⁻¹ at 5.40 eV and 100,000 cm⁻¹ at 6.70 eV.", "The cells' own indices are 1.735, 1.760, 1.767, 1.783, and those cells' mean density is 3.377 g/cm³."]}, "run_times": ["melt and quench on the learned potential PET-MAD-S 1.6 (with VASP's single points, to correct its pressure), 6 runs (98 to 101 atoms): 2,557 to 7,347 s each on 4 vCPUs (AMD EPYC, Intel Xeon).", "r²SCAN+rVV10 relaxation in VASP, 6 runs (98 to 101 atoms): 185 to 1,654 s each on 16 vCPUs (AMD EPYC, Intel Xeon).", "r²SCAN response to a field in VASP, 4 runs (101 atoms): 1,493 to 2,316 s each on 16 vCPUs (AMD EPYC, Intel Xeon).", "r²SCAN+rVV10 force constants in VASP, 4 runs (101 atoms): 493 to 870 s each on 16 vCPUs (AMD EPYC, Intel Xeon).", "r²SCAN+rVV10 elastic constants in VASP, 6 runs (98 to 101 atoms): 911 to 1,244 s each on 16 vCPUs (AMD EPYC, Intel Xeon).", "HSE06 levels in VASP, 4 runs (101 atoms): 157 to 272 s each on 16 vCPUs (AMD EPYC).", "r²SCAN+U levels in VASP, 4 runs (101 atoms): 112 to 174 s each on 4 vCPUs (AMD EPYC, Intel Xeon).", "r²SCAN+U optical spectrum in VASP, 4 runs (101 atoms): 401 to 909 s each on 16 vCPUs (AMD EPYC, Intel Xeon)."]}